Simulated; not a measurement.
{"formula": "KVO3", "space_group": "Pbcm", "property": "the electronic and static permittivities, Born charges and optical vibrations at Γ", "method": {"name": "the dielectric response, starting from the crystal as relaxed in PBE+U (U = 2.4 eV on V)", "program": "our DFT code", "run_in": "PBE+U", "as_run": ["Our DFT code calculated the response to a field and the vibrations at Γ by perturbation theory in PBE+U, for the relaxed crystal."], "by_quantity": ["birefringence: PBE+U, of the electrons alone, at long wavelengths; in size", "refractive index: PBE+U, of the electrons alone, at long wavelengths"], "in_general": "Perturbation theory gives the electronic permittivity and, except in most magnets, the Born charges. Where it can't take the ground state's functional, another stands in. Harmonic vibrations give the ions' part. Against measurements, r²SCAN's electronic permittivity was typically 5% off (HSE06's 2%), at worst 31% high or 66% low, and the top frequency 3%. Across 120 crystals, r²SCAN's static permittivity was typically 4% off below 20, and 21% above. Our DFT code gives the electrons' response and force constants. A repeat uses VASP. Our own scripts take slopes where runs give only forces or Berry phases, impose symmetry and sum rules, find the modes, and apply Gonze and Lee's formulas."}, "notes": ["Our DFT code calculated the response to a field and the vibrations at Γ by perturbation theory in PBE+U, for the relaxed crystal."], "caution": "Some of these results are doubtful; see the notes after them.", "structure": {"cell": {"a": 5.374, "b": 10.901, "c": 5.742}, "sites": [["K", "4d", 0.0561, 0.1055, 0.25], ["V", "4d", 0.4844, 0.8384, 0.25], ["O", "4c", 0.4097, 0.25, 0], ["O", "4d", 0.1767, 0.8532, 0.25], ["O", "4d", 0.3791, 0.4735, 0.25]], "relaxed_in": "PBE+U (U = 2.4 eV on V)", "starting_structure": "a measured one from the Crystallography Open Database"}, "values": {"electronic_permittivity": 3.14, "static_permittivity": null, "refractive_index": 1.773, "birefringence": 0.137, "lowest_optical_vibration_at_Γ_in_cm⁻¹": 20, "highest_vibration_at_Γ_without_the_longitudinal_shift_in_cm⁻¹": 966, "highest_vibration_at_Γ_with_the_longitudinal_shift_in_cm⁻¹": 986}, "notes_on_the_results": {"notes": ["Electronic permittivity ε∞, with the ions held: 2.89 along a, 3.17 along b and 3.38 along c, with a mean of 3.14. Well below the gap and above the vibrations, the mean gives a refractive index of 1.773, and the birefringence is 0.137.", "Born charges in e, as means over directions: K +1.28 (principal values +1.10, +1.26 and +1.47), V +3.66 (principal values +2.86, +3.57 and +4.56), O1 −2.17 (principal values −4.88, −0.84 and −0.80), O2 −1.33 (principal values −2.39, −0.87 and −0.74), O3 −1.44 (principal values −2.74, −0.88 and −0.69).", "The static permittivity is too unsure to count as a result. A polar vibration, at 20 cm⁻¹, is too near zero to tell whether the crystal would distort, since for such a vibration a real frequency under 26 cm⁻¹ can't be told from an imaginary one. As calculated, the static permittivity would be 7.91 along a, 6.89 along b and 87.0 along c, with a mean of 33.9. The polar vibrations' mean frequency, weighted by what each adds and taken over inverse squares, is only roughly 21 cm⁻¹.", "Optical vibrations at Γ, without the longitudinal shift, run from 20 to 966 cm⁻¹, and number 57. The lowest one's kinetic energy is 57% K and 36% O, and the highest one's 75% O and 24% V. With the field that a long polar wave brings, the highest frequency in any direction is 986 cm⁻¹, and that vibration's kinetic energy is 69% O and 31% V."], "on_the_method": {"caveats": ["The static permittivity is too unsure to count as a result. A polar vibration, at 20 cm⁻¹, is too near zero to tell whether the crystal would distort, since for such a vibration a real frequency under 26 cm⁻¹ can't be told from an imaginary one."]}}, "run_times": {"this_calculation": ["Our DFT code, PBE+U DFPT Γ-point phonons, permittivity and Born charges with their ground state (20 atoms, 36 k-points): 4.5 min on 16 vCPUs (Intel Xeon)."]}}